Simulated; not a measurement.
{"formula": "Sr3Zr2O7", "space_group": "I4/mmm", "property": "Seebeck coefficient against doping and temperature", "of": {"carriers": "electrons"}, "method": {"name": "Boltzmann equation at a constant relaxation time, on r²SCAN's bands with spin–orbit coupling", "program": "The DFT code and BoltzTraP2 26.3.1", "known_error": "In our only tests with gaps over 1 eV in r²SCAN, on three oxides and TiCoSb, whose gaps reach 2.2 eV, it fell short of all 14 measured coefficients, typically by a third. Our checks add no k-points between the lines that a note describes, so a value can occasionally be off by several times what they show, above all where many bands cross near an edge, as in a supercell."}, "notes": ["Each mass is that of one parabolic band with as many electrons and the same conductivity or Seebeck coefficient.", "While one sign of carrier conducts, the coefficient depends on how the relaxation time changes with energy, and not on its length. The second set of values has scattering in proportion to the density of states, which in doped crystals missed measurements by more, nearly always falling short, and sometimes had the wrong sign.", "The highest power factor is sought among the dopings of 10¹⁷ to 10²¹ per cm³ that give the coefficient the carriers' own sign, and leave the Fermi level within 0.5 eV of the gap.", "Doping only moves the Fermi level in the static crystal's bands, which is crude at 10²¹ per cm³. Phonon drag and polarons are left out, and whether the crystal can be so doped or so heated isn't calculated.", "The remaining notes are on the crystal's structure and ground state.", "The gap in r²SCAN is typically 20 to 30% too narrow, by our tests."], "caution": "Some of these results are doubtful; see the notes after them.", "structure": {"cell": {"a": 4.138, "c": 20.958}, "sites": [["Sr", "2a", 0, 0, 0], ["Sr", "4e", 0, 0, 0.1863], ["Zr", "4e", 0, 0, 0.3999], ["O", "2b", 0, 0, 0.5], ["O", "4e", 0, 0, 0.3007], ["O", "8g", 0, 0.5, 0.0982]], "relaxed_in": "r²SCAN", "starting_structure": "a calculated one from the Materials Project"}, "values": {"net_doping_per_cm3": [1e+18, 1e+19, 1e+20, 1e+21], "seebeck_coefficient_microvolt_per_K": {"300 K": [-484, -287, -99, -21], "600 K": [-558, -360, -171, -45], "900 K": [-609, -411, -220, -71]}, "seebeck_coefficient_with_scattering_by_density_of_states_microvolt_per_K": {"300 K": [-472, -275, -87, -14], "600 K": [-531, -332, -135, -19], "900 K": [-568, -370, -175, -27]}, "seebeck_coefficient_by_axis_microvolt_per_K": {"a": {"300 K": [-485, -287, -100, -21], "600 K": [-558, -360, -171, -43], "900 K": [-609, -411, -219, -67]}, "c": {"300 K": [-403, -205, -33, null], "600 K": [-491, -295, -140, -362], "900 K": [-755, -565, -446, -329]}}, "conductivity_over_relaxation_time_1e18_per_ohm_m_s": {"300 K": [0.05, 0.5, 4.9, 44], "600 K": [0.048, 0.48, 4.8, 42], "900 K": [0.047, 0.47, 4.6, 41]}, "conductivity_over_relaxation_time_by_axis_1e18_per_ohm_m_s": {"a": {"300 K": [0.074, 0.74, 7.3, 65], "600 K": [0.073, 0.72, 7.1, 63], "900 K": [0.071, 0.7, 7.0, 60]}, "c": {"300 K": [0.00062, 0.0055, 0.023, null], "600 K": [0.00032, 0.003, 0.02, 0.69], "900 K": [0.00033, 0.0032, 0.032, 1.8]}}, "fermi_level_above_the_conduction_band_bottom_eV": {"300 K": [-0.09, -0.02, 0.07, 0.41], "600 K": [-0.22, -0.1, 0.05, 0.4], "900 K": [-0.37, -0.19, 0.01, 0.39]}, "conductivity_mass_in_electron_masses": {"300 K": [0.57, 0.57, 0.58, 0.65], "600 K": [0.58, 0.58, 0.59, 0.66], "900 K": [0.6, 0.6, 0.61, 0.69]}, "seebeck_mass_in_electron_masses": {"300 K": [0.93, 0.91, 0.77, 0.71], "600 K": [0.82, 0.82, 0.8, 0.75], "900 K": [0.82, 0.82, 0.82, 0.81]}, "highest_power_factor_over_relaxation_time_1e10_W_per_m_K2_s": {"300 K": 5.7, "600 K": 15, "900 K": 27}, "doping_at_that_power_factor_per_cm3": {"300 K": 4e+19, "600 K": 3e+20, "900 K": 3e+20}, "seebeck_coefficient_at_that_power_factor_microvolt_per_K": {"300 K": -164, "600 K": -102, "900 K": -134}, "gap_of_these_bands_eV": 3.79}, "ground_state": {"method": "r²SCAN", "program": "dft", "energy_above_hull_meV_per_atom": 37, "magnetic_order": "none"}, "notes_on_the_results": {"notes": ["The bands have a gap of 3.79 eV, against a gap of 3.79 eV without spin–orbit coupling.", "Within 0.3 eV of their bottom, the conduction bands have minima at Γ (one valley) and at the zone-boundary point k = (0, 0, 1) (one valley, 0.17 eV higher). Here k is in the reciprocal axes of the conventional cell. Valleys with a barrier of under 15 meV between them count as one. Where two bands cross, the interpolation can make the crossing look like a valley.", "The sums count the calculated bands' states within 1.2 eV of the band edges, with BoltzTraP2's limit on the Fermi function's argument (fd._FD_XMAX) set to 60. For the second set, our script finds the mean squared velocity at each energy in bins of 0.005 meV, on up to eight randomly shifted k-meshes.", "BoltzTraP2 interpolated the bands from 294 k-points that symmetry leaves distinct, and misses further points near the edges by about 1 meV. The crystal's lattice planes lie up to 10.5 Å apart, so each k-point near a band edge was put on a line of 12 across the zone, at right angles to those planes. As a check, the sums were repeated with lines of half as many, and with a Fourier series that is smoother from one line to the next, each time with other random shifts. That changes the given tables of Seebeck coefficients and conductivities by 2% or less, with a coefficient's size taken as at least 86 μV/K and at most 500. Any that it changes by over 5%, or doesn't give, is null, as is an axis's coefficient wherever its conductivity is. So is any mass or power factor that rests on one, or itself changes by over 10%, or whose best doping isn't settled.", "The values without an axis are for grains of all orientations side by side. It can conduct under 5% as well along c as it does at best, so the coefficient there is of little use.", "The remaining notes are on the crystal's structure and ground state.", "Another structure of this formula, one built by analogy in space group Ccce, lies 21 meV per atom below the crystal."]}, "run_times": {"this_property": ["r²SCAN+SOC single point with band energies, 3 runs (12 atoms, 64 k-points): from 10 s (bands at 30 k-points) to 23 s (bands at 91 k-points) on 16 vCPUs (AMD EPYC), summing to 52 s.", "r²SCAN+SOC single point with band energies (12 atoms, 64 k-points, bands at 156 k-points): 1.7 min on 4 vCPUs (Intel Xeon).", "BoltzTraP2, band interpolation and Boltzmann transport, 3 runs (12 atoms, 16 bands): from 23 s to 25 s (both of those: 294 irreducible k-points) on 4 vCPUs (AMD EPYC), summing to 73 s.", "BoltzTraP2, band interpolation and search for valleys (12 atoms, 16 bands, 144 irreducible k-points): 5 s on 4 vCPUs (AMD EPYC).", "Together these used 26 vCPU-minutes."]}}